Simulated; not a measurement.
{"formula": "Lu2O2S", "space_group": "P-3m1", "property": "Seebeck coefficient against doping and temperature", "of": {"carriers": "holes"}, "method": {"name": "Boltzmann equation at a constant relaxation time, on r²SCAN's bands with spin–orbit coupling", "program": "The DFT code and BoltzTraP2 26.3.1", "known_error": "In our only tests with gaps over 1 eV in r²SCAN, on three oxides and TiCoSb, whose gaps reach 2.2 eV, it fell short of all 14 measured coefficients, typically by a third."}, "notes": ["BoltzTraP2 interpolated the bands from 132 k-points that symmetry leaves distinct, and misses further points near the edges by about 1 meV.", "Each mass is that of one parabolic band with as many holes and the same conductivity or Seebeck coefficient.", "The values without an axis are for grains of all orientations side by side.", "While one sign of carrier conducts, the coefficient depends on how the relaxation time changes with energy, and not on its length. The second set of values has scattering in proportion to the density of states, which in doped crystals missed measurements by more, nearly always falling short, and sometimes had the wrong sign.", "The highest power factor is sought among the dopings of 10¹⁷ to 10²¹ per cm³ that give the coefficient the carriers' own sign, and leave the Fermi level within 0.5 eV of the gap.", "Doping only moves the Fermi level in the static crystal's bands, which is crude at 10²¹ per cm³. Phonon drag and polarons are left out, and whether the crystal can be so doped or so heated isn't calculated.", "The remaining notes are on the crystal's structure and ground state.", "The gap in r²SCAN is typically 20 to 30% too narrow, by our tests."], "structure": {"cell": {"a": 3.699, "c": 6.479}, "sites": [["Lu", "2d", "1/3", "2/3", 0.283], ["O", "2d", "1/3", "2/3", 0.6294], ["S", "1a", 0, 0, 0]], "relaxed_in": "r²SCAN", "starting_structure": "a calculated one from the Materials Project"}, "values": {"net_doping_per_cm3": [1e+18, 1e+19, 1e+20, 1e+21], "seebeck_coefficient_microvolt_per_K": {"300 K": [579, 383, 204, 65], "600 K": [682, 485, 290, 110], "900 K": [728, 530, 333, 143]}, "seebeck_coefficient_with_scattering_by_density_of_states_microvolt_per_K": {"300 K": [490, 296, 132, 52], "600 K": [616, 418, 232, 86], "900 K": [678, 480, 286, 112]}, "seebeck_coefficient_by_axis_microvolt_per_K": {"a": {"300 K": [580, 384, 206, 65], "600 K": [684, 486, 291, 110], "900 K": [728, 530, 333, 142]}, "c": {"300 K": [552, 356, 175, 54], "600 K": [655, 457, 265, 109], "900 K": [725, 527, 333, 169]}}, "conductivity_over_relaxation_time_1e18_per_ohm_m_s": {"300 K": [0.025, 0.25, 2.5, 24], "600 K": [0.024, 0.24, 2.4, 23], "900 K": [0.023, 0.23, 2.3, 21]}, "conductivity_over_relaxation_time_by_axis_1e18_per_ohm_m_s": {"a": {"300 K": [0.036, 0.36, 3.5, 35], "600 K": [0.035, 0.35, 3.5, 33], "900 K": [0.033, 0.33, 3.3, 31]}, "c": {"300 K": [0.0036, 0.036, 0.32, 2.1], "600 K": [0.0027, 0.027, 0.26, 2.0], "900 K": [0.0024, 0.024, 0.23, 2.1]}}, "fermi_level_below_the_valence_band_top_eV": {"300 K": [-0.1, -0.04, 0.03, 0.17], "600 K": [-0.27, -0.15, -0.02, 0.16], "900 K": [-0.46, -0.28, -0.1, 0.14]}, "conductivity_mass_in_electron_masses": {"300 K": [1.1, 1.1, 1.1, 1.2], "600 K": [1.2, 1.2, 1.2, 1.2], "900 K": [1.2, 1.2, 1.2, 1.3]}, "seebeck_mass_in_electron_masses": {"300 K": [1.9, 2.0, 2.1, 2.2], "600 K": [2.2, 2.2, 2.2, 2.0], "900 K": [2.1, 2.1, 2.0, 1.9]}, "highest_power_factor_over_relaxation_time_1e10_W_per_m_K2_s": {"300 K": 14, "600 K": 31, "900 K": 45}, "doping_at_that_power_factor_per_cm3": {"300 K": 4e+20, "600 K": 5e+20, "900 K": 7e+20}, "seebeck_coefficient_at_that_power_factor_microvolt_per_K": {"300 K": 116, "600 K": 156, "900 K": 167}, "gap_of_these_bands_eV": 3.42}, "ground_state": {"method": "r²SCAN", "program": "dft", "energy_above_hull_meV_per_atom": 0, "magnetic_order": "none"}, "notes_on_the_results": {"notes": ["The bands have a gap of 3.42 eV, against a gap of 3.48 eV without spin–orbit coupling.", "Within 0.3 eV of their top, the valence bands have maxima at A (one valley) and at A (one valley, 0.08 eV lower). Valleys with a barrier of under 15 meV between them count as one."]}, "run_times": {"this_property": ["r²SCAN+SOC single point with band energies, 2 runs (5 atoms, 144 k-points): 6 s (bands at 3 k-points) and 14 s (bands at 69 k-points) on 4 vCPUs (AMD EPYC).", "r²SCAN+SOC single point with band energies (5 atoms, 144 k-points, bands at 96 k-points): 8 s on 16 vCPUs (AMD EPYC).", "BoltzTraP2, band interpolation and Boltzmann transport (5 atoms, 4 bands, 132 irreducible k-points): 5 s on 4 vCPUs (AMD EPYC).", "BoltzTraP2, band interpolation and search for valleys (5 atoms, 4 bands, 132 irreducible k-points): 4 s on 4 vCPUs (AMD EPYC).", "Together these used 4.1 vCPU-minutes."]}}